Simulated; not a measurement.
{"formula": "Mn3Fe2Ge3O12", "space_group": "Ia-3d", "property": "lattice thermal conductivity", "of": {"temperature_K": 600}, "method": {"name": "the phonons' Boltzmann equation with three-phonon, four-phonon and isotope scattering but none by spins, and wave-like tunnelling between branches, on forces from r²SCAN+U", "program": "The DFT code, phono3py 4.13 and FourPhonon 1.3, with our own scripts for the force constants", "known_error": "In our tests near 300 K, some in PBEsol, crystals that were too anharmonic for this method or had imaginary modes came out at 0.3 to 4 times the measured value."}, "notes": ["The forces are those of the ferrimagnetic state that was calculated, at 0 K. Heat that the spins carry is left out, and so is their scattering of phonons. That scattering would lower the lattice's part, above all where the spins are disordered. In our test at 300 K, MnF₂, MnO and MnTe, and NiO and Fe₂O₃ with a U, came out at 0.7 to 1.4 times their measured conductivities, but Cr₂O₃ at 3.4 times.", "Wavevectors q are in the reciprocal axes of the conventional cell.", "The remaining notes are on the crystal's structure and ground state.", "In our tests on oxides, the gap in r²SCAN with a U missed measured ones by 0.5 eV on average, and was about as often too wide as too narrow.", "r²SCAN+U can choose the wrong magnetic order, or give one to a crystal that really has none."], "caution": "Some of these results are doubtful; see the notes after them.", "values": {"conductivity_W_per_m_K": null}, "structure": {"cell": {"a": 12.104}, "sites": [["Mn", "24c", 0.125, 0, 0.25], ["Fe", "16a", 0, 0, 0], ["Ge", "24d", 0.375, 0, 0.25], ["O", "96h", 0.0304, 0.0544, 0.6539]], "relaxed_in": "r²SCAN+U (U = 1.7 eV on Mn and 2.5 eV on Fe)", "starting_structure": "a measured one from the Crystallography Open Database"}, "ground_state": {"method": "r²SCAN+U", "program": "dft", "energy_above_hull_meV_per_atom": 16, "magnetic_order": "ferrimagnetic"}, "notes_on_the_results": {"notes": ["The conductivity isn't settled, since at 600 K the calculated widths of its phonons are on average 15.5% of their frequencies, counting none as over 100%, and we trust this perturbation theory only up to 8%. Without four-phonon scattering, whose calculated rates are unsure once they are so high, the mean width would be 9.7%. The fitted force constants give no imaginary phonon.", "The solution itself came to 1.35 W/(m K), as a mean over directions. That and the figures below may be far off, and count as no values. In our tests, crystals that were too anharmonic mostly came out at 0.4 to 0.9 times their measured conductivities, but CuI at 4 times. The force constants were fitted to the forces in 18 randomly displaced supercells, with Born charges found by perturbation theory with PBEsol+U, on the crystal as relaxed in that, with a U of 3.5 eV on Fe and 3.9 eV on Mn.", "The heat capacity is 3.45 MJ/(m³ K). In displacements as large as classical thermal motion's, the cubic forces are 21% of the harmonic ones. The strongest bonds set that figure, which says little of a loosely held atom. Over all the modes, most of which carry little heat, the phonons' widths are on average 15.5% of their frequencies, and would be 9.7% without four-phonon scattering. Four-phonon collisions make 22% of the scattering of those that carry the heat.", "Half of the heat is carried by phonons below 78 cm⁻¹, and nine tenths below 427, in a spectrum that reaches 832 and whose widest gap runs from 546 to 670. Half is carried by free paths of over 0.78 nm, in modes that hold 1.1% of the heat capacity. Half is carried by phonons that are faster than 2.1 km/s, and half by those that live longer than 0.36 ps. These medians follow whichever modes still carry the heat, so more scattering can raise them.", "By frequency, in steps of 100 cm⁻¹ from zero, the shares of the heat are 55, 16, 8, 8, 5, 1, 1 and 5%, with 1% above 800. By branch, counted from the lowest at each wavevector, the first 6 carry 16, 22, 8, 1, 0 and 1%, and the other 234 together 51%.", "These are the 8 modes with the largest shares of the heat on this mesh of 125 wavevectors, each with its number of equivalent wavevectors, its frequency, speed and lifetime, and their joint share: branch 2 at q = (2/5, 1/5, 1/5), ×24, 44 cm⁻¹, 3.1 km/s, 1.6 ps, 8.1%; branch 2 at q = (1/5, 1/5, 0), ×12, 26 cm⁻¹, 3.2 km/s, 2.0 ps, 7.3%; branch 3 at q = (1/5, 1/5, 0), ×12, 50 cm⁻¹, 6.1 km/s, 0.49 ps, 6.7%; branch 1 at q = (1/5, 1/5, 0), ×12, 25 cm⁻¹, 3.1 km/s, 1.6 ps, 5.5%; branch 1 at q = (2/5, 1/5, 1/5), ×24, 42 cm⁻¹, 2.7 km/s, 1.0 ps, 4.0%; branch 2 at q = (2/5, 0, 0), ×6, 35 cm⁻¹, 2.9 km/s, 1.7 ps, 2.2%; branch 1 at q = (2/5, 0, 0), ×6, 35 cm⁻¹, 2.9 km/s, 1.7 ps, 2.2%; branch 1 at q = (2/5, 2/5, 0), ×12, 48 cm⁻¹, 2.6 km/s, 1.1 ps, 2.0%. The modes nearest Γ also stand for the longer waves that the mesh misses, so their shares, and those of the lowest frequencies, depend on the mesh. The four-phonon rates are sampled at random, so the lifetime and share of a mode that is scattered mostly that way can be far off.", "It would be 6% higher without four-phonon scattering, 2% higher with one isotope of each element, and the same by relaxation times. Tunnelling between modes gives 84% of it, or 1.1 W/(m K), which is left out of the shares of the heat above. In grains of 100 nm, whose walls scatter every phonon, it is 1.34 W/(m K), or 99% as much. That includes 1.1 W/(m K) of tunnelling, which was calculated again with the walls' scattering added to the modes' widths. Of the heat in those grains, tunnelling aside, half is carried below 79 cm⁻¹ and nine tenths below 432, and the lowest three branches carry 46%. Tunnelling isn't calculated again for the mean values without four-phonon scattering and with one isotope of each element, but is held at 1.1 W/(m K).", "By the fitted force constants, the lowest optical mode at Γ is 65 cm⁻¹, with 28% of its kinetic energy on O, 27% on Mn, 27% on Ge and 19% on Fe; and the lowest mode of the waves that double the cell, at H, is 48 cm⁻¹, with 69% of its kinetic energy on O and 25% on Ge. A mode can be low because its atoms are heavy, so these shares needn't show which atom is held most loosely.", "At 600 K its phonons are strongly damped. Heat then also shifts their frequencies, which is left out, and can change the value by a third or more.", "A separate calculation of its harmonic spectrum, by frozen waves, found no imaginary mode at its own wavevectors."]}, "run_times": {"this_property": ["Drawing of randomly displaced supercells: 8 s on 4 vCPUs (AMD EPYC).", "r²SCAN+U single point, 22 runs (spin-polarised): from 56 s (320 atoms, 1 k-point) to 5.0 min (400 atoms, 2 k-points) on 16 vCPUs (AMD EPYC), summing to 62 min.", "PBEsol+U single point, 2 runs (80 atoms, spin-polarised): 19 s (3×3×3 k-mesh) and 30 s (4×4×4 k-mesh) on 16 vCPUs (AMD EPYC).", "PBEsol+U relaxation (80 atoms, 3×3×3 k-mesh, spin-polarised, 5 steps): 32 s on 16 vCPUs (AMD EPYC).", "PBEsol+U single point with band energies, 2 runs (80 atoms, 4×4×4 k-mesh, spin-polarised): 34 s (bands at 2 k-points) and 35 s (bands at 8 k-points) on 16 vCPUs (AMD EPYC).", "PBEsol+U DFPT permittivity and Born charges with their ground state (80 atoms, 3×3×3 k-mesh, further k-points of its own for the field's response, spin-polarised): 3.3 min on 16 vCPUs (AMD EPYC).", "phono3py and FourPhonon, phonon Boltzmann transport with three-phonon scattering and randomly sampled four-phonon processes, after a fit of force constants to given forces (80 atoms, 125 three-phonon q-points): 13 min on 32 vCPUs (AMD EPYC).", "Together these used 25 vCPU-hours."]}}